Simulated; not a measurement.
{"formula": "Pd3AuSn", "space_group": "C2/c", "property": "Bader charges", "method": {"name": "r²SCAN, with Bader's analysis of the density", "program": "our DFT code", "known_error": "In our tests on over 100 crystals, our DFT code's and VASP's mean charges of an element differed by 0.01 e in the median, and by about 0.3 e at most, in perchlorates, where our DFT code's match a calculation with all the electrons."}, "notes": ["Sites are numbered by element in the order of the structure's list, and are given only where an element's atoms differ by 0.05 e or more.", "A Bader charge is not an oxidation state: in a salt it's usually smaller, and in an alloy it also counts how the atoms share the space.", "Our own script averages the atoms' charges, and gives any maximum of the density on a bond between two like atoms of a non-metal or metalloid to those atoms.", "Electrons between the atoms, as in an electride, count as an atom's unless the density has a maximum there.", "The values leave out spin–orbit coupling."], "values": {"mean_charges_e": {"Pd": -0.19, "Au": -0.29, "Sn": 0.86}, "charges_of_unlike_sites_e": {"Pd1": -0.15, "Pd2": -0.21, "Pd3": -0.21}, "mean_basin_volumes_Å3": {"Pd": 16.1, "Au": 18.1, "Sn": 15.8}}, "structure": {"cell": {"a": 4.759, "b": 14.889, "c": 4.774, "beta": 104.02}, "sites": [["Pd", "4e", 0, 0.0514, 0.25], ["Pd", "4e", 0, 0.2499, 0.25], ["Pd", "4e", 0, 0.448, 0.25], ["Au", "4e", 0, 0.853, 0.25], ["Sn", "4e", 0, 0.6434, 0.25]], "relaxed_in": "r²SCAN", "starting_structure": "a calculated one from the Alexandria database"}, "ground_state": {"method": "r²SCAN", "program": "our DFT code", "energy_above_hull_meV_per_atom": 43, "magnetic_order": "none"}, "run_times": {"this_property": ["Our DFT code, r²SCAN single point with Bader charges (10 atoms, 675 k-points): 11 s on 16 vCPUs (AMD EPYC)."]}}